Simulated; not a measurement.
{"formula": "CsBiMgSe3", "space_group": "P2_1/m", "property": "refractive index and optical absorption", "method": {"name": "r²SCAN+rVV10 by independent particles, moved to HSE06's gap, without excitons, local fields, phonons or spin–orbit coupling", "program": "dft", "known_error": "In our tests on 54 crystals with direct gaps over 1.2 eV, it missed the refractive index measured below the gap by 3% on average, while Abbe numbers were about a quarter too high, and absorption near the edge was often only half the measured."}, "notes": ["If p, d or f levels of Bi form a band edge, spin–orbit coupling mixes them, which can shrink the spread between polarisations.", "The onsets share the error of HSE06's gap. In our tests on 56 compounds of Tl, Pb or Bi, HSE06 without spin–orbit coupling missed the measured gap by 0.5 eV on average, and was usually too wide.", "Coordinates of k are in the reciprocal axes of the conventional cell.", "The remaining notes are on the crystal's structure and ground state.", "Without spin–orbit coupling, the gap in r²SCAN+rVV10 of a compound of Pb, Bi or Po can be far wider than the real one, as it is in PbTe and Bi₂Te₃.", "With spin–orbit coupling a gap in r²SCAN+rVV10 is usually too narrow, so it needn't be nearer the real one than the gap without."], "caution": "Some of these results are doubtful; see the notes after them.", "structure": {"cell": {"a": 9.702, "b": 4.304, "c": 10.251, "beta": 109.24}, "sites": [["Cs", "2e", 0.2091, 0.25, 0.2423], ["Bi", "2e", 0.6663, 0.25, 0.1252], ["Mg", "2e", 0.0891, 0.25, 0.6124], ["Se", "2e", 0.1247, 0.25, 0.8707], ["Se", "2e", 0.5339, 0.25, 0.8423], ["Se", "2e", 0.8117, 0.25, 0.4643]], "relaxed_in": "r²SCAN+rVV10", "starting_structure": "a calculated one from the Alexandria database"}, "values": {"refractive_index_at_long_wavelengths": 2.55, "electronic_permittivity": 6.5, "refractive_index_at_589_nm": 2.86, "refractive_index_at_589_nm_by_polarisation": {"at 13° from c": 2.61, "at 32° from a": 2.88, "along b": 3.06}, "birefringence_at_long_wavelengths": 0.265, "birefringence_at_589_nm": 0.448, "abbe_number": null, "onset_of_direct_absorption_at_1_per_μm_eV": 2.55, "onset_above_band_gap_eV": 0.3, "onset_of_direct_absorption_at_10_per_μm_eV": 2.87, "direct_absorption_at_589_nm_per_μm": 0, "efficiency_of_an_ideal_solar_cell_0.5_μm_thick_by_direct_absorption_percent": 10.0}, "ground_state": {"method": "r²SCAN+rVV10", "program": "dft", "energy_above_hull_meV_per_atom": 24, "magnetic_order": "none"}, "notes_on_the_results": {"notes": ["Every transition is moved up by 0.34 eV, which makes the least direct gap 2.50 eV, as in HSE06. The band gap in HSE06 is 2.24 eV, and without phonons nothing is absorbed between the two.", "The transition across r²SCAN+rVV10's least direct gap, at the zone-boundary point k = (0.5, 0, 0), is allowed: its Kane energy 2|p|²/m is 1.49 eV, as a mean over polarisations.", "Some polarisation reaches 1 per μm at 2.50 eV, and at 2.92 eV all of them do, a spread of 0.42 eV. The first polarisation lies perpendicular to the bc plane and the last nearly perpendicular to the ab plane, 80° apart.", "Up to 9 eV, the mean ε₂, smoothed by 0.1 eV, has peaks of 14 at 4.2 eV and 4.6 at 7.5 eV.", "The mean index rises by 0.3949 from 656 to 486 nm, for an Abbe number of 4.7, which doesn't count, since the crystal absorbs at or near those wavelengths.", "Sunlight (AM1.5G) offers 9.9 mA/cm² above the band gap of 2.24 eV, of which a film 500 nm thick on a mirror, with no reflection at its front, absorbs 5.6 by direct transitions. With only the radiative loss of a perfect absorber with that gap, a film's efficiency would be 10.0%.", "Spin–orbit coupling, which is left out, narrows the least direct gap by 0.63 eV, and may move the onsets by as much. The absorption at 589 nm could then be much stronger. A solar cell's efficiency could be far from this one."]}, "run_times": {"this_property": ["HSE06 single point with band energies (12 atoms, 30 k-points, bands at 7 k-points): 56 s on 16 vCPUs (Intel Xeon).", "r²SCAN+rVV10 single point with independent-particle optics (12 atoms, 48 k-points, 152 bands, k·p interpolation between the k-points): 1.8 min on 4 vCPUs (Intel Xeon).", "r²SCAN+rVV10 single point with independent-particle optics (12 atoms, 48 k-points, 1 k-point for the optics, 25 empty bands): 50 s on 4 vCPUs (Intel Xeon).", "Together these used 25 vCPU-minutes."]}}